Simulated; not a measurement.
{"formula": "LiAg3Ir2O6", "space_group": "C2/m", "property": "plasma frequency and Fermi velocity", "method": {"name": "r²SCAN", "program": "The DFT code and BoltzTraP2 26.3.1", "known_error": "In our tests on 28 metals, its plasma frequencies missed the measured ones by 13% in the median and were mostly too high, most of all in the magnets Fe and FeSn, at 1.7 and 2.6 times the measured."}, "notes": ["BoltzTraP2 interpolated the bands from 2938 irreducible k-points. The sums over the Fermi surface are at 300 K, without spin–orbit coupling. The plasma frequency is Drude's, unscreened. All electrons are taken to have one mean free path λ, which isn't calculated. Correlations that make electrons heavier are left out.", "These are the figures of the magnetic order that is given, and can change much with that order.", "The remaining notes are on the crystal's structure and ground state.", "Without a U, r²SCAN can turn an insulating oxide or halide with moments into a metal.", "The magnetic orders were compared without spin–orbit coupling, which is strong on Ir, and can change which is lowest.", "r²SCAN can give a metal moments that are too large, or that the real one lacks, and can choose the wrong order."], "caution": "Some of these results are doubtful; see the notes after them.", "structure": {"cell": {"a": 5.301, "b": 9.117, "c": 6.527, "beta": 105.65}, "sites": [["Li", "2a", 0, 0, 0], ["Ag", "2d", 0, 0.5, 0.5], ["Ag", "4h", 0, 0.171, 0.5], ["Ir", "4g", 0, 0.3331, 0], ["O", "4i", 0.4079, 0, 0.1655], ["O", "8j", 0.1228, 0.1769, 0.835]], "relaxed_in": "r²SCAN", "starting_structure": "a measured one from the Crystallography Open Database"}, "values": {"plasma_frequency_eV": 0.94, "rms_fermi_velocity_1e5_m_per_s": 1.4, "resistivity_times_mean_free_path_1e-16_ohm_m2": 82.9, "lowest_plasma_frequency_eV": 0.81, "highest_plasma_frequency_eV": 1.1, "resistivity_times_mean_free_path_along_best_axis_1e-16_ohm_m2": 64.9, "resistivity_times_mean_free_path_along_worst_axis_1e-16_ohm_m2": 102, "spin_polarisation_of_current_percent": -100}, "ground_state": {"method": "r²SCAN", "program": "dft", "energy_above_hull_meV_per_atom": 24, "magnetic_order": "ferromagnetic"}, "notes_on_the_results": {"notes": ["The plasma frequency is 1.10 eV at 8° from the normal to the ab plane, 0.90 at 8° from a and 0.81 along b, with a root mean square of 0.94.", "The resistivity times λ is 64.9 × 10⁻¹⁶ Ω m² at 3° from the normal to the ab plane, 91.1 at 3° from a and 102 along b, with a harmonic mean of 82.9.", "The mean plasma frequency is 0.00 eV for the majority spin and 0.94 eV for the minority spin, which add in squares. In these sums the two spins have 0.00 and 0.22 states per eV and atom. With one relaxation time, the current's spin polarisation is 100%, in favour of the minority spin.", "In this method it has few carriers, whose number rests on a slight overlap of the bands, so these figures are only rough."]}, "run_times": {"this_property": ["r²SCAN single point with band energies, 12 runs (12 atoms, 768 k-points, spin-polarised): from 40 s (bands at 320 k-points) to 79 s (bands at 588 k-points) on 16 vCPUs (AMD EPYC), summing to 11 min.", "BoltzTraP2, band interpolation and Boltzmann transport, 4 runs (12 atoms, 8 bands): from 4 s (160 irreducible k-points) to 37 s (2,938 irreducible k-points) on 4 vCPUs (Intel Xeon), summing to 51 s.", "Together these used 2.9 vCPU-hours."]}}